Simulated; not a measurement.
{"formula": "LaCoSiN", "space_group": "P4/nmm", "property": "orbital make-up of the electronic states", "method": {"name": "r²SCAN, with Löwdin's projections of the states", "program": "our DFT code", "known_error": "In our tests on 61 crystals, our DFT code and VASP agreed within 0.05 eV on a centre and 1 point on a share nine times in ten, but another choice of orbitals often changes a share by 10 to 60% of itself, and typically moves a centre by 0.1 eV, or by 0.3 for an early metal's d and 0.7 for a metal's p."}, "notes": ["Our DFT code projects the states on free atoms' orbitals, made orthogonal by Löwdin's method, and our own script averages over energy, so counts and shares are approximate.", "A shell's centre is the mean energy of the middle 80% of its filled states, over all its element's atoms, and its marks are the means around their 10% and 90% points. Its count includes its share of the bonds, so a formally empty shell has one too.", "What a shell has below the lowest energy that is counted, as in the 2s bands of N, O and F, is left out, so its count can be short.", "Energies are from the Fermi level, and states are counted down to −12 eV. A shell may have gaps between its marks, so its centre is a mean and needn't be a level. Weight in a distant band can pull a mark far out, and the centre too.", "Densities of states are of both spins, and are converged to about 5%, except beside narrow peaks and in dips. Those at the Fermi level are averaged over about 0.1 eV, so beside a steep edge they take in its tail.", "The rest of the states lies in shells that aren't named, such as most elements' outer s, or in no orbital, as between the atoms. Most metals' empty p shells aren't projected on, so their neighbours' counts and shares take in part of that weight.", "The d shell of La is wide enough to take in part of the neighbours' states, so its weight in the filled states and at the Fermi level can be too high.", "The f shell of La is empty in the free atom, so its count is mixed in from other states, and its weight in the filled states and at the Fermi level depends much on the projection."], "values": {"filled_shells": {"La 5d": {"electrons_per_atom": 1.7, "centre_eV": -3.18, "lower_mark_eV": -6.4, "upper_mark_eV": -0.7}, "La 4f": {"electrons_per_atom": 0.2, "centre_eV": -2.43, "lower_mark_eV": -5.3, "upper_mark_eV": -0.4}, "Co 3d": {"electrons_per_atom": 8.0, "centre_eV": -1.88, "lower_mark_eV": -3.7, "upper_mark_eV": -0.8}, "Si 3p": {"electrons_per_atom": 2.4, "centre_eV": -3.75, "lower_mark_eV": -6.0, "upper_mark_eV": -1.4}, "N 2p": {"electrons_per_atom": 4.1, "centre_eV": -3.51, "lower_mark_eV": -5.4, "upper_mark_eV": -1.8}}, "states_at_the_fermi_level_per_eV_per_atom": 0.36, "mean_states_per_eV_per_atom_in_ranges_from_the_fermi_level": {"−1.5 to 0 eV": 0.64, "−0.3 to 0 eV": 0.52, "0 to 0.3 eV": 0.31, "0 to 1.5 eV": 0.39}, "shares_at_the_fermi_level_percent": {"Co 3d": 40, "La 5d": 23, "Si 3p": 11, "N 2p": 10, "La 4f": 4, "the rest": 12}, "states_at_the_fermi_level_per_eV_per_atom_of_its_element": {"La 5d": 0.33, "La 4f": 0.064, "Co 3d": 0.58, "Si 3p": 0.16, "N 2p": 0.15}}, "structure": {"origin_choice": 2, "cell": {"a": 3.829, "c": 8.21}, "sites": [["La", "2c", 0.25, 0.25, 0.3356], ["Co", "2a", 0.75, 0.25, 0], ["Si", "2c", 0.25, 0.25, 0.8566], ["N", "2c", 0.25, 0.25, 0.6399]], "relaxed_in": "r²SCAN", "starting_structure": "a calculated one from the Alexandria database"}, "ground_state": {"method": "r²SCAN", "program": "our DFT code", "energy_above_hull_meV_per_atom": 0, "magnetic_order": "none"}, "notes_on_the_results": {"notes": ["Within 1.5 eV of the Fermi level the density of states, per eV and atom and averaged over about 0.1 eV, is highest (1.31) at −1.30 eV. Within 1.5 eV of the Fermi level it is lowest (0.22) at −0.60 eV."]}, "run_times": {"this_property": ["Our DFT code, r²SCAN single point with density of states (8 atoms, 405 k-points, 2,312-point k-mesh for the density of states): 39 s on 4 vCPUs (AMD EPYC)."]}}